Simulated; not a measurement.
{"formula": "Ba2Sr3Al5Ge", "space_group": "P-6m2", "property": "Bader charges", "method": {"name": "r²SCAN, with Bader's analysis of the density", "program": "our DFT code", "known_error": "In our tests on over 100 crystals, our DFT code's and VASP's mean charges of an element differed by 0.01 e in the median, and by about 0.3 e at most, in perchlorates, where our DFT code's match a calculation with all the electrons."}, "notes": ["Sites are numbered by element in the order of the structure's list, and are given only where an element's atoms differ by 0.05 e or more.", "A Bader charge is not an oxidation state: in a salt it's usually smaller, and in an alloy it also counts how the atoms share the space.", "Our own script averages the atoms' charges, and gives any maximum of the density on a bond between two like atoms of a non-metal or metalloid to those atoms.", "Electrons between the atoms, as in an electride, count as an atom's unless the density has a maximum there."], "values": {"mean_charges_e": {"Ba": 1.06, "Sr": 1.26, "Al": -0.74, "Ge": -2.23}, "charges_of_unlike_sites_e": {"Al1": -1.02, "Al2": -0.55}, "mean_basin_volumes_Å3": {"Ba": 31.5, "Sr": 21.6, "Al": 28.0, "Ge": 54.0}}, "structure": {"cell": {"a": 5.858, "c": 10.838}, "sites": [["Ba", "2g", 0, 0, 0.194], ["Sr", "1c", "1/3", "2/3", 0], ["Sr", "2i", "2/3", "1/3", 0.3228], ["Al", "2h", "1/3", "2/3", 0.3142], ["Al", "3k", 0.1585, 0.8415, 0.5], ["Ge", "1e", "2/3", "1/3", 0]], "relaxed_in": "r²SCAN", "starting_structure": "a calculated one from the Open Quantum Materials Database"}, "ground_state": {"method": "r²SCAN", "program": "our DFT code", "energy_above_hull_meV_per_atom": 18, "magnetic_order": "none"}, "run_times": {"this_property": ["Our DFT code, r²SCAN single point with Bader charges (11 atoms, 405 k-points): 34 s on 4 vCPUs (AMD EPYC)."]}}